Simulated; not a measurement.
{"formula": "Pt3Cu6Au", "space_group": "P2_1/m", "property": "relaxed structure and formation energy", "method": {"name": "r²SCAN", "program": "dft", "known_error": "On alloys and other crystals with few anions or none in our tests, it missed measured formation enthalpies by 0.05 eV per atom and volumes by 1.5% on average. Its competing phases and elements may have used any of our builds. Put on one zero, their energies agreed within 0.13 meV per atom in nine of ten, but about one magnetic run in fifty ended in another state."}, "notes": ["A learned potential took the relaxation's first steps, and DFT finished it. No distortion of lower symmetry was looked for, except any that an order of spins or orbitals brings, so the crystal may be unstable against one.", "The values with spin–orbit coupling rest on a further run, with no atom moved. All the others leave it out.", "The hull is built from a list of measured and predicted phases of these elements, in the same method. Most of those were relaxed by a learned potential and then loosely by DFT, which in a few left the potential's cell as it was.", "In our tests the cohesive energies of 22 transition metals missed by 0.4 eV per atom on average, and a compound carries its elements' errors in proportion.", "The states at the Fermi level are averaged over about 0.1 eV.", "A label such as Pt1 counts that element's sites, in the structure's order.", "The formation energy is relative to fcc Pt, fcc Cu and fcc Au.", "Our list of phases has no other structure of this formula, so none was compared."], "structure": {"cell": {"a": 8.136, "b": 3.858, "c": 8.493, "beta": 93.27}, "sites": [["Pt", "2e", 0.052, 0.25, 0.3992], ["Pt", "2e", 0.2535, 0.25, 0.9898], ["Pt", "2e", 0.8467, 0.25, 0.8036], ["Cu", "2e", 0.1465, 0.25, 0.7011], ["Cu", "2e", 0.3521, 0.25, 0.2917], ["Cu", "2e", 0.5497, 0.25, 0.9071], ["Cu", "2e", 0.6531, 0.25, 0.1988], ["Cu", "2e", 0.7529, 0.25, 0.4987], ["Cu", "2e", 0.9494, 0.25, 0.1017], ["Au", "2e", 0.4456, 0.25, 0.6084]], "relaxed_in": "r²SCAN", "before_relaxation": {"source": "a calculated one from the Alexandria database", "space_group": "P2_1/m", "cell": {"a": 8.262, "b": 3.888, "c": 8.59, "beta": 93.02}, "sites": [["Pt", "2e", 0.0519, 0.25, 0.3992], ["Pt", "2e", 0.2539, 0.25, 0.99], ["Pt", "2e", 0.8469, 0.25, 0.8039], ["Cu", "2e", 0.1462, 0.25, 0.7013], ["Cu", "2e", 0.3511, 0.25, 0.2917], ["Cu", "2e", 0.5495, 0.25, 0.9069], ["Cu", "2e", 0.6529, 0.25, 0.1988], ["Cu", "2e", 0.7536, 0.25, 0.4992], ["Cu", "2e", 0.9497, 0.25, 0.1015], ["Au", "2e", 0.4456, 0.25, 0.6081]]}}, "values": {"formation_energy_eV_per_atom": -0.14, "energy_above_hull_meV_per_atom": 12, "cohesive_energy_eV_per_atom": 4.52, "band_gap_eV": 0.0, "states_at_fermi_level_per_eV_per_atom": 0.34, "unenhanced_sommerfeld_coefficient_mJ_per_K2_per_mol_of_atoms": 0.79, "density_g_per_cm3": 14.52, "volume_Å3_per_atom": 13.31, "magnetic_order": "none", "formation_energy_with_spin_orbit_eV_per_atom": -0.134, "band_gap_with_spin_orbit_eV": 0.0, "states_at_fermi_level_with_spin_orbit_per_eV_per_atom": 0.36, "dimensions_of_bonding": 3, "is_polar": false, "nearest_neighbours_Å": {"Pt–Cu": 2.55, "Cu–Cu": 2.57, "Cu–Au": 2.6}, "neighbours": {"Pt1 and Pt3": "8 Cu at 2.61 to 2.66 Å and 4 Pt at 2.74 to 2.76 Å [cuboctahedron]", "Pt2": "10 Cu at 2.55 to 2.70 Å and 2 Pt at 2.76 Å [cuboctahedron]", "Cu1": "5 Pt (1 at 2.55, 3 at 2.63 and 1 at 2.64 Å), 1 Au at 2.60 Å and 6 Cu (2 at 2.64, 2 at 2.70 and 2 at 2.73 Å) [cuboctahedron]", "Cu2 and Cu5": "5 Cu at 2.61 to 2.79 Å, 4 Pt at 2.61 to 2.66 Å and 3 Au at 2.64 to 2.75 Å [cuboctahedron]", "Cu3": "4 Pt (1 at 2.55, 1 at 2.62 and 2 at 2.63 Å), 7 Cu at 2.57 to 2.71 Å and 1 Au at 2.63 Å [cuboctahedron]", "Cu4": "8 Cu at 2.57 to 2.66 Å, 2 Pt at 2.65 Å and 2 Au at 2.68 Å [cuboctahedron]", "Cu6": "5 Cu (1 at 2.59, 2 at 2.70 and 2 at 2.75 Å) and 7 Pt at 2.62 to 2.70 Å [cuboctahedron]", "Au": "10 Cu at 2.60 to 2.75 Å and 2 Au at 2.84 Å [cuboctahedron]"}, "shortest_distances_of_other_pairs_Å": {"Pt–Au": 3.57}, "lowest_mixture_of_other_formulas": [{"formula": "PtCu3", "space_group": "Pm-3m", "share_of_atoms": 0.5, "formation_energy_eV_per_atom": -0.158, "structure_is_from": "the Materials Project"}, {"formula": "PtCu", "space_group": "R-3m", "share_of_atoms": 0.25, "formation_energy_eV_per_atom": -0.184, "structure_is_from": "the Materials Project"}, {"formula": "PtCu2Au2", "space_group": "I4/mmm", "share_of_atoms": 0.25, "formation_energy_eV_per_atom": -0.108, "structure_is_from": "our own calculations"}], "energy_above_that_mixture_meV_per_atom": 12}, "notes_on_the_results": {"notes": ["No lower state came from starting with parallel spins."]}, "run_times": {"relaxation_and_ground_state": ["The learned potential PET-MAD, first guess at the structure, which DFT may not use (20 atoms): 12 s on 4 vCPUs (AMD EPYC).", "r²SCAN single point (20 atoms, 36 k-points, spin-polarised): 70 s on 4 vCPUs (Intel Xeon).", "r²SCAN single point, 4 runs (20 atoms): from 13 s (126 k-points, spin-polarised, light settings) to 58 s (324 k-points) on 16 vCPUs, summing to 2.0 min.", "r²SCAN relaxation, 2 runs (20 atoms): 35 s (324 k-points, 4 steps) and 39 s (150 k-points, 6 steps) on 16 vCPUs (Intel Xeon).", "r²SCAN single point with band energies (20 atoms, 180 k-points, bands at 222 k-points): 59 s on 16 vCPUs (Intel Xeon).", "r²SCAN single point with density of states (20 atoms, 72 k-points, 576-point k-mesh for the density of states): 37 s on 16 vCPUs (Intel Xeon).", "r²SCAN+SOC single point with density of states (20 atoms, 72 k-points, 576-point k-mesh for the density of states): 2.5 min on 16 vCPUs (Intel Xeon).", "Together these used 2.0 vCPU-hours."]}}